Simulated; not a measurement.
{"formula": "Be4B", "space_group": "P4/nmm", "property": "the elastic constants, and the bulk, shear and Young's moduli", "method": {"name": "small strains, starting from the crystal as relaxed in PBE+D3", "program": "our DFT code", "run_in": "PBE+D3", "as_run": ["Our DFT code strained the relaxed crystal, in PBE+D3."], "in_general": "The cell is strained slightly along each independent direction, its atoms are relaxed, and the elastic constants are read from the stresses, in the ground state's own method and magnetic order. The moduli are Hill's means for a dense polycrystal at 0 K. They say how a perfect crystal gives at first, and nothing of when it yields or breaks. Our DFT code, VASP or ABINIT gives the forces and stresses, and our own scripts fit the constants to them. Outside our DFT code they also relax the atoms, and they correct VASP's stress for its cutoff."}, "notes": ["Our DFT code strained the relaxed crystal, in PBE+D3."], "structure": {"origin_choice": 2, "cell": {"a": 3.294, "c": 6.888}, "sites": [["Be", "2a", 0.75, 0.25, 0], ["Be", "2c", 0.25, 0.25, 0.4817], ["Be", "4f", 0.75, 0.25, 0.3054], ["B", "2c", 0.25, 0.25, 0.1689]], "relaxed_in": "PBE+D3", "starting_structure": "a measured one from the Crystallography Open Database"}, "values": {"bulk_modulus_in_GPa": 149, "shear_modulus_in_GPa": 166, "Young's_modulus_in_GPa": 363}, "notes_on_the_results": {"notes": ["Elastic constants in GPa (atoms relaxed under strains of about 2%, x along a and y in the plane of a and b): C₁₁ = 408, C₁₂ = −20.2, C₁₃ = 56.7, C₃₃ = 339, C₄₄ = 191, C₆₆ = 116.", "A polycrystal, by Hill's mean: bulk modulus 149 GPa, shear modulus 166 GPa, Young's modulus 363 GPa, Poisson's ratio 0.09."]}, "run_times": {"this_calculation": ["Our DFT code, PBE+D3 relaxation in a fixed cell for the elastic constants, 4 runs (10 atoms, 4,410 k-points): from 8 s to 34 s (both of those: 4 steps) on 16 vCPUs, summing to 83 s."]}}